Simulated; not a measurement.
{"formula": "ScB3O6", "space_group": "C2", "property": "Seebeck coefficient against doping and temperature", "of": {"carriers": "holes"}, "method": {"name": "Boltzmann equation at a constant relaxation time, on HSE06's bands with spin–orbit coupling, as our own script fitted them to its levels and r²SCAN's", "program": "The DFT code and BoltzTraP2 26.3.1", "known_error": "In our only tests with gaps over 1 eV in r²SCAN, on three oxides and TiCoSb, whose gaps reach 2.2 eV, it fell short of all 14 measured coefficients, typically by a third."}, "notes": ["BoltzTraP2 interpolated the bands from 209 k-points that symmetry leaves distinct, and misses further points near the edges by about 1 meV.", "Each mass is that of one parabolic band with as many holes and the same conductivity or Seebeck coefficient.", "The values without an axis are for grains of all orientations side by side. In so low a symmetry the axes are the conductivity's principal ones, which are found anew at each doping and temperature.", "While one sign of carrier conducts, the coefficient depends on how the relaxation time changes with energy, and not on its length. The second set of values has scattering in proportion to the density of states, which in doped crystals missed measurements by more, nearly always falling short, and sometimes had the wrong sign.", "The highest power factor is sought among the dopings of 10¹⁷ to 10²¹ per cm³ that give the coefficient the carriers' own sign, and leave the Fermi level within 0.5 eV of the gap.", "Doping only moves the Fermi level in the static crystal's bands, which is crude at 10²¹ per cm³. Phonon drag and polarons are left out, and whether the crystal can be so doped or so heated isn't calculated.", "The remaining notes are on the crystal's structure and ground state.", "The gap in r²SCAN is typically 20 to 30% too narrow, by our tests."], "structure": {"cell": {"a": 6.078, "b": 5.854, "c": 6.479, "beta": 94.95}, "sites": [["Sc", "2a", 0, 0, 0], ["B", "2b", 0, 0.8787, 0.5], ["B", "4c", 0.2181, 0.1877, 0.7052], ["O", "4c", 0.0531, 0.0212, 0.6874], ["O", "4c", 0.1869, 0.7414, 0.4657], ["O", "4c", 0.2458, 0.7659, 0.0943]], "relaxed_in": "r²SCAN", "starting_structure": "a calculated one, made by putting other elements into a structure from the Materials Project or the Crystallography Open Database and relaxing it with the learned potential PET-OMat"}, "values": {"net_doping_per_cm3": [1e+18, 1e+19, 1e+20, 1e+21], "seebeck_coefficient_microvolt_per_K": {"300 K": [603, 405, 215, 68], "600 K": [691, 493, 297, 117], "900 K": [739, 540, 343, 153]}, "seebeck_coefficient_with_scattering_by_density_of_states_microvolt_per_K": {"300 K": [547, 350, 165, 30], "600 K": [634, 436, 241, 63], "900 K": [684, 486, 289, 98]}, "seebeck_coefficient_by_axis_microvolt_per_K": {"best conducting": {"300 K": [603, 405, 215, 68], "600 K": [690, 492, 296, 115], "900 K": [735, 537, 339, 148]}, "second": {"300 K": [604, 407, 216, 70], "600 K": [694, 496, 300, 120], "900 K": [742, 543, 346, 156]}, "third": {"300 K": [601, 404, 214, 66], "600 K": [691, 493, 297, 120], "900 K": [744, 546, 349, 162]}}, "conductivity_over_relaxation_time_1e18_per_ohm_m_s": {"300 K": [0.012, 0.12, 1.2, 10], "600 K": [0.01, 0.1, 1.0, 8.5], "900 K": [0.0078, 0.077, 0.76, 6.4]}, "conductivity_over_relaxation_time_by_axis_1e18_per_ohm_m_s": {"best conducting": {"300 K": [0.02, 0.19, 1.9, 17], "600 K": [0.017, 0.16, 1.6, 14], "900 K": [0.012, 0.12, 1.2, 10]}, "second": {"300 K": [0.0093, 0.093, 0.92, 8.1], "600 K": [0.008, 0.08, 0.79, 6.7], "900 K": [0.0061, 0.061, 0.6, 5.0]}, "third": {"300 K": [0.0078, 0.078, 0.76, 6.4], "600 K": [0.0065, 0.065, 0.64, 5.3], "900 K": [0.0049, 0.049, 0.48, 4.1]}}, "fermi_level_below_the_valence_band_top_eV": {"300 K": [-0.12, -0.06, 0.01, 0.14], "600 K": [-0.29, -0.17, -0.05, 0.11], "900 K": [-0.5, -0.32, -0.14, 0.06]}, "conductivity_mass_in_electron_masses": {"300 K": [2.3, 2.3, 2.4, 2.7], "600 K": [2.7, 2.7, 2.8, 3.3], "900 K": [3.6, 3.6, 3.7, 4.4]}, "seebeck_mass_in_electron_masses": {"300 K": [2.3, 2.3, 2.4, 2.3], "600 K": [2.3, 2.3, 2.3, 2.2], "900 K": [2.2, 2.2, 2.2, 2.1]}, "highest_power_factor_over_relaxation_time_1e10_W_per_m_K2_s": {"300 K": 6.4, "600 K": 13, "900 K": 16}, "doping_at_that_power_factor_per_cm3": {"300 K": 3e+20, "600 K": 5e+20, "900 K": 7e+20}, "seebeck_coefficient_at_that_power_factor_microvolt_per_K": {"300 K": 138, "600 K": 168, "900 K": 186}, "gap_of_these_bands_eV": 6.21}, "ground_state": {"method": "r²SCAN", "program": "dft", "energy_above_hull_meV_per_atom": 42, "magnetic_order": "none"}, "notes_on_the_results": {"notes": ["The bands are r²SCAN's, corrected by a fit to HSE06's own levels at 65 k-points. Near the edges the fit misses a point that is left out of it by about 6 meV, on average.", "The bands have a gap of 6.21 eV, against a gap of 4.80 eV in r²SCAN with spin–orbit coupling.", "Within 0.3 eV of their top, the valence bands have maxima at the zone-boundary point k = (1, 0, 0) (one valley). Here k is in the reciprocal axes of the conventional cell. Valleys with a barrier of under 15 meV between them count as one."]}, "run_times": {"this_property": ["r²SCAN+SOC single point with band energies, 4 runs (10 atoms, 96 k-points): from 4 s (bands at 6 k-points) to 41 s (bands at 148 k-points) on 16 vCPUs, summing to 71 s.", "Gaussian-process model of a hybrid's correction to the bands, 3 runs: 2 to 4 s each on 4 vCPUs (AMD EPYC), summing to 9 s.", "HSE06+SOC single point with band energies, 2 runs (10 atoms, 48 k-points, light settings): 80 s (bands at 20 k-points) and 2.2 min (bands at 28 k-points) on 16 vCPUs (Intel Xeon).", "BoltzTraP2, band interpolation and Boltzmann transport (10 atoms, 16 bands, 209 irreducible k-points): 12 s on 4 vCPUs (AMD EPYC).", "BoltzTraP2, band interpolation and search for valleys (10 atoms, 16 bands, 209 irreducible k-points): 4 s on 4 vCPUs (AMD EPYC).", "Together these used 77 vCPU-minutes."]}}